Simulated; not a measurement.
{"formula": "Al2Si2O5(OH)4", "space_group": "P1", "property": "Raman spectrum", "method": {"name": "harmonic modes at Γ, from force constants by displacements in r²SCAN+rVV10, and Born charges and Raman tensors by perturbation theory in r²SCAN, with Placzek's formula for a powder's areas at 532 nm and 300 K, off resonance", "program": "The DFT code, with our own scripts for the modes, their symmetries and their areas", "known_error": "In our tests on 40 insulators, half of 110 measured Raman lines were met within 1.4%, and nine in ten within 7%; the line of largest area was the one that is measured strongest in 8 of 10 crystals (whose spectra we took from memory), and no efficiency was set against a measured one."}, "notes": ["Strongest means of largest area. Widths aren't calculated, and a narrow line may stand taller.", "Only a few kinds of bond are examined in naming a mode's motion, so it may also stretch others.", "Stability away from Γ wasn't calculated.", "The remaining notes are on the crystal's structure and ground state.", "The gap in r²SCAN+rVV10 is typically 20 to 30% too narrow, by our tests."], "values": {"lines_allowed_by_symmetry": 48, "strongest_line_cm-1": 3814, "strongest_line_percent_of_area": 29, "strongest_line_efficiency_1e-9_per_cm_per_sr": 42, "total_efficiency_1e-9_per_cm_per_sr": 140, "lines": [{"frequency_cm-1": 126, "symmetry": "A", "area_percent_of_strongest": 8, "kinetic_energy_and_motion": "O 68%, Si 18%"}, {"frequency_cm-1": 130, "symmetry": "A", "area_percent_of_strongest": 4, "kinetic_energy_and_motion": "O 58%, Si 25%, Al 16%"}, {"frequency_cm-1": 139, "symmetry": "A", "area_percent_of_strongest": 5, "kinetic_energy_and_motion": "O 85%"}, {"frequency_cm-1": 200, "symmetry": "A", "area_percent_of_strongest": 2, "kinetic_energy_and_motion": "O 84%; shifts OH groups"}, {"frequency_cm-1": 212, "symmetry": "A", "area_percent_of_strongest": "<1", "kinetic_energy_and_motion": "O 90%; shifts OH groups"}, {"frequency_cm-1": 251, "symmetry": "A", "area_percent_of_strongest": 2, "kinetic_energy_and_motion": "O 84%; shifts OH groups"}, {"frequency_cm-1": 254, "symmetry": "A", "area_percent_of_strongest": 3, "kinetic_energy_and_motion": "O 90%; shifts OH groups"}, {"frequency_cm-1": 274, "symmetry": "A", "area_percent_of_strongest": 14, "kinetic_energy_and_motion": "O 69%, Al 19%"}, {"frequency_cm-1": 281, "symmetry": "A", "area_percent_of_strongest": 3, "kinetic_energy_and_motion": "Al 63%, O 30%"}, {"frequency_cm-1": 316, "symmetry": "A", "area_percent_of_strongest": 2, "kinetic_energy_and_motion": "O 46%, H 41%"}, {"frequency_cm-1": 325, "symmetry": "A", "area_percent_of_strongest": 3, "kinetic_energy_and_motion": "O 71%, H 16%"}, {"frequency_cm-1": 341, "symmetry": "A", "area_percent_of_strongest": 15, "kinetic_energy_and_motion": "O 62%, Al 19%, H 16%"}, {"frequency_cm-1": 347, "symmetry": "A", "area_percent_of_strongest": 2, "kinetic_energy_and_motion": "O 54%, Si 22%"}, {"frequency_cm-1": 367, "symmetry": "A", "area_percent_of_strongest": 1, "kinetic_energy_and_motion": "O 79%"}, {"frequency_cm-1": 377, "symmetry": "A", "area_percent_of_strongest": "<1", "kinetic_energy_and_motion": "O 54%, Al 26%, H 18%"}, {"frequency_cm-1": 408, "symmetry": "A", "area_percent_of_strongest": "<1", "kinetic_energy_and_motion": "O 54%, Si 32%"}, {"frequency_cm-1": 416, "symmetry": "A", "area_percent_of_strongest": 3, "kinetic_energy_and_motion": "O 70%"}, {"frequency_cm-1": 423, "symmetry": "A", "area_percent_of_strongest": 6, "kinetic_energy_and_motion": "O 79%"}, {"frequency_cm-1": 439, "symmetry": "A", "area_percent_of_strongest": 7, "kinetic_energy_and_motion": "Al 43%, O 41%"}, {"frequency_cm-1": 458, "symmetry": "A", "area_percent_of_strongest": 8, "kinetic_energy_and_motion": "O 46%, H 25%, Al 19%"}, {"frequency_cm-1": 467, "symmetry": "A", "area_percent_of_strongest": 12, "kinetic_energy_and_motion": "O 70%, Al 15%"}, {"frequency_cm-1": 480, "symmetry": "A", "area_percent_of_strongest": 3, "kinetic_energy_and_motion": "H 40%, O 35%, Al 16%"}, {"frequency_cm-1": 510, "symmetry": "A", "area_percent_of_strongest": 3, "kinetic_energy_and_motion": "O 76%"}, {"frequency_cm-1": 550, "symmetry": "A", "area_percent_of_strongest": "<1", "kinetic_energy_and_motion": "O 61%, Al 28%"}, {"frequency_cm-1": 553, "symmetry": "A", "area_percent_of_strongest": "<1", "kinetic_energy_and_motion": "O 61%, Al 30%"}, {"frequency_cm-1": 565, "symmetry": "A", "area_percent_of_strongest": "<1", "kinetic_energy_and_motion": "O 77%, Al 17%"}, {"frequency_cm-1": 586, "symmetry": "A", "area_percent_of_strongest": 4, "kinetic_energy_and_motion": "H 71%, O 17%; turns OH groups"}, {"frequency_cm-1": 610, "symmetry": "A", "area_percent_of_strongest": "<1", "kinetic_energy_and_motion": "O 65%, Al 22%; shifts OH groups"}, {"frequency_cm-1": 618, "symmetry": "A", "area_percent_of_strongest": "<1", "kinetic_energy_and_motion": "O 69%, Al 17%; shifts OH groups"}, {"frequency_cm-1": 634, "symmetry": "A", "area_percent_of_strongest": 3, "kinetic_energy_and_motion": "O 65%, H 16%, Al 16%; shifts OH groups"}, {"frequency_cm-1": 658, "symmetry": "A", "area_percent_of_strongest": 1, "kinetic_energy_and_motion": "O 54%, Al 26%"}, {"frequency_cm-1": 690, "symmetry": "A", "area_percent_of_strongest": 6, "kinetic_energy_and_motion": "H 59%, O 32%; turns OH groups"}, {"frequency_cm-1": 758, "symmetry": "A", "area_percent_of_strongest": 10, "kinetic_energy_and_motion": "O 36%, Si 30%, Al 21%"}, {"frequency_cm-1": 793, "symmetry": "A", "area_percent_of_strongest": 10, "kinetic_energy_and_motion": "Si 60%, O 31%; stretches Si–O"}, {"frequency_cm-1": 803, "symmetry": "A", "area_percent_of_strongest": 1, "kinetic_energy_and_motion": "Si 74%, O 20%; stretches Si–O"}, {"frequency_cm-1": 922, "symmetry": "A", "area_percent_of_strongest": 4, "kinetic_energy_and_motion": "H 86%; turns OH groups"}, {"frequency_cm-1": 931, "symmetry": "A", "area_percent_of_strongest": 2, "kinetic_energy_and_motion": "H 83%; turns OH groups"}, {"frequency_cm-1": 952, "symmetry": "A", "area_percent_of_strongest": 1, "kinetic_energy_and_motion": "H 53%, O 41%; turns OH groups"}, {"frequency_cm-1": 955, "symmetry": "A", "area_percent_of_strongest": 1, "kinetic_energy_and_motion": "H 83%; turns OH groups"}, {"frequency_cm-1": 974, "symmetry": "A", "area_percent_of_strongest": 1, "kinetic_energy_and_motion": "O 53%, H 33%; stretches Si–O"}, {"frequency_cm-1": 1013, "symmetry": "A", "area_percent_of_strongest": "<1", "kinetic_energy_and_motion": "O 73%, Si 26%; stretches Si–O"}, {"frequency_cm-1": 1032, "symmetry": "A", "area_percent_of_strongest": "<1", "kinetic_energy_and_motion": "O 76%, Si 24%; stretches Si–O"}, {"frequency_cm-1": 1055, "symmetry": "A", "area_percent_of_strongest": 2, "kinetic_energy_and_motion": "O 59%, Si 38%; stretches Si–O"}, {"frequency_cm-1": 1117, "symmetry": "A", "area_percent_of_strongest": "<1", "kinetic_energy_and_motion": "O 85%; stretches Si–O"}, {"frequency_cm-1": 3750, "symmetry": "A", "area_percent_of_strongest": 35, "kinetic_energy_and_motion": "H 94%; stretches O–H"}, {"frequency_cm-1": 3773, "symmetry": "A", "area_percent_of_strongest": 11, "kinetic_energy_and_motion": "H 94%; stretches O–H"}, {"frequency_cm-1": 3786, "symmetry": "A", "area_percent_of_strongest": 40, "kinetic_energy_and_motion": "H 94%; stretches O–H"}, {"frequency_cm-1": 3814, "symmetry": "A", "area_percent_of_strongest": 100, "kinetic_energy_and_motion": "H 94%; stretches O–H"}], "optical_modes_by_where_symmetry_allows_them": {"Raman and infrared": "48A"}, "mean_electronic_permittivity": 2.47}, "structure": {"cell": {"a": 5.142, "b": 5.141, "c": 7.338, "alpha": 74.44, "beta": 84.5, "gamma": 60.2}, "sites": [["Al", "1a", 0, 0, 0], ["Al", "1a", 0.3291, 0.3293, 0.0018], ["H", "1a", 0.3462, 0.5685, 0.2603], ["H", "1a", 0.4642, 0.9179, 0.8512], ["H", "1a", 0.6849, 0.8898, 0.2617], ["H", "1a", 0.9601, 0.2766, 0.2491], ["Si", "1a", 0.0055, 0.8013, 0.6126], ["Si", "1a", 0.6626, 0.4582, 0.6145], ["O", "1a", 0.0407, 0.7251, 0.8386], ["O", "1a", 0.056, 0.2261, 0.1351], ["O", "1a", 0.2767, 0.1065, 0.848], ["O", "1a", 0.2909, 0.6099, 0.1299], ["O", "1a", 0.3264, 0.6326, 0.5183], ["O", "1a", 0.6609, 0.3451, 0.8401], ["O", "1a", 0.6753, 0.992, 0.13], ["O", "1a", 0.785, 0.703, 0.5422], ["O", "1a", 0.8609, 0.1721, 0.518]], "relaxed_in": "r²SCAN+rVV10", "starting_structure": "a measured one from the Crystallography Open Database"}, "ground_state": {"method": "r²SCAN+rVV10", "program": "dft", "energy_above_hull_meV_per_atom": 10, "magnetic_order": "none"}, "notes_on_the_results": {"notes": ["In the vibration at 3814 cm⁻¹, with the largest move of an atom taken as 0.1 Å, the first-order changes of length include 0.00 to +0.11 Å for O–H (0.96 to 0.97 Å long).", "For the three strongest lines, the sites with at least 15% of the kinetic energy are: H4 (78%) in the A line at 3814 cm⁻¹; H3 (58%), H1 (21%) and H4 (15%) in the A line at 3786 cm⁻¹; H2 (94%) in the A line at 3750 cm⁻¹. An element's sites are numbered in the structure's order.", "Polar modes are given at their transverse frequencies, with only the Raman area that is scattered within about 15 cm⁻¹ of those. Their longitudinal and oblique waves scatter at other frequencies, up to 3837 cm⁻¹, and are left out of the lines, the total and the shares."]}, "run_times": {"this_property": ["r²SCAN+rVV10 finite-difference Γ-point phonons with their ground state (17 atoms, 75 k-points): 3.3 min on 16 vCPUs (AMD EPYC).", "r²SCAN DFPT permittivity and Born charges with their ground state (17 atoms, 75 k-points, further k-points of its own for the field's response): 11 s on 16 vCPUs (AMD EPYC).", "r²SCAN DFPT Raman tensors and χ⁽²⁾ with their ground state (17 atoms, 3×3×3 k-mesh, 48-point k-mesh for the density and further k-points of its own for the field's response): 40 s on 16 vCPUs (AMD EPYC).", "Together these used 66 vCPU-minutes."]}}